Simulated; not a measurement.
{"formula": "SrCuO2", "space_group": "P4/mmm", "property": "magnetic ground state among collinear orders", "method": {"name": "r²SCAN", "program": "dft", "known_error": "On insulators without a U in our tests, it told rightly whether a magnet has a net moment or is an antiferromagnet in 124 of 135, missed measured ordered moments by 0.4 μB on average, and gave an order to 9 of 22 that really have none. Its competing phases and elements may have used one too. Put on one zero, their energies agreed within 0.13 meV per atom in nine of ten, but about one magnetic run in fifty ended in another state."}, "notes": ["The moments are spins alone, and a site's is that within a sphere whose radius is about 0.4 of its atom's shortest bond."], "caution": "Some of these results are doubtful; see the notes after them.", "values": {"magnetic_order": "antiferromagnetic", "kind_of_order_is_decided_in_this_method": true, "net_moment_μB_per_formula_unit": 0.0, "site_moments_μB": {"Cu": [0.46, -0.46]}, "list_of_orders": [{"order": "the ground state's order (spins opposed in all of the Cu–Cu pairs at 3.45 Å and all at 3.91 Å)", "energy_meV_per_magnetic_atom": -3.3}, {"order": "spins opposed in half of the Cu–Cu pairs at 3.45 Å and all at 3.91 Å", "energy_meV_per_magnetic_atom": -1.7}, {"order": "spins opposed in none of the Cu–Cu pairs at 3.45 Å and all at 3.91 Å", "energy_meV_per_magnetic_atom": 0}, {"order": "spins opposed in none of the Cu–Cu pairs at 3.45 Å and half at 3.91 Å (0.3 μB on Cu)", "energy_meV_per_magnetic_atom": 32}]}, "structure": {"cell": {"a": 3.91, "c": 3.444}, "sites": [["Sr", "1a", 0, 0, 0], ["Cu", "1d", 0.5, 0.5, 0.5], ["O", "2e", 0, 0.5, 0.5]], "relaxed_in": "r²SCAN", "starting_structure": "a guess, made by putting other elements into another crystal's structure, and relaxing or resizing it with learned potentials"}, "ground_state": {"method": "r²SCAN", "program": "dft", "energy_above_hull_meV_per_atom": 9}, "notes_on_the_results": {"notes": ["By their coarse meshes of k-points, the list's energies can be several meV off.", "The crystal's relaxation began in space group C2/m with 8 atoms in the primitive cell, and ended within 0.03 Å of the higher symmetry of space group P4/mmm.", "The crystal lies 9 meV per atom above another structure of this formula, one from the Materials Project in space group Cmcm.", "Spins are opposed in all of the Cu–Cu pairs at 3.44 Å and in all at 3.91 Å. The spins form alternating (111) layers, 2.2 Å apart. The pairs that O bridges at over 140° are Cu–O–Cu at 3.91 Å (180°), all opposed.", "This is the lowest state found from 11 collinear starts. The list's distances and energies, per Cu, are from rougher runs with fewer k-points, on the structure relaxed from parallel spins. With the two compared states relaxed and with the full k-points, this state lies 3.1 meV per Cu below the state that parallel spins led to. Some spins of a parallel start turned over by themselves, so there is no relaxed parallel state to compare with. The list leaves out the state without moments, which lies at +42.", "Without a U, the gap in r²SCAN of a compound with moments on an open d shell can be several times too narrow."]}}